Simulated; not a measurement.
{"formula": "CsBeScSe3", "space_group": "Cmcm", "property": "orbital make-up of the electronic states", "method": {"name": "r²SCAN+rVV10, with Löwdin's projections of the states", "program": "our DFT code", "known_error": "In our tests on 61 crystals, our DFT code and VASP agreed within 0.05 eV on a centre and 1 point on a share nine times in ten, but another choice of orbitals often changes a share by 10 to 60% of itself, and typically moves a centre by 0.1 eV, or by 0.3 for an early metal's d and 0.7 for a metal's p."}, "notes": ["Our DFT code projects the states on free atoms' orbitals, made orthogonal by Löwdin's method, and our own script averages over energy, so counts and shares are approximate.", "A shell's centre is the mean energy of the middle 80% of its filled states, over all its element's atoms, and its marks are the means around their 10% and 90% points. Its count includes its share of the bonds, so a formally empty shell has one too.", "Energies are from the valence-band top, and states are counted down to −17 eV. A shell may have gaps between its marks, so its centre is a mean and needn't be a level. Weight in a distant band can pull a mark far out, and the centre too.", "The shares of the highest filled and the lowest empty state are means over any states that are degenerate with them. Those within 0.3 eV can differ, since a flatter band nearby can outweigh that state.", "The rest of the states lies in shells that aren't named, such as most elements' outer s, or in no orbital, as between the atoms. Most metals' empty p shells aren't projected on, so their neighbours' counts and shares take in part of that weight.", "The empty d shell of Cs isn't projected on, so the other atoms' shares take in part of that weight.", "The d shell of Sc is wide enough to take in part of the neighbours' states, so its weight in the filled states can be too high.", "These states are calculated without spin–orbit coupling, which would split Cs 5p and Se 4p.", "The remaining notes are on the crystal's structure and ground state.", "The gap in r²SCAN+rVV10 is typically 20 to 30% too narrow, by our tests."], "structure": {"cell": {"a": 3.864, "b": 15.814, "c": 10.293}, "sites": [["Cs", "4c", 0, 0.2616, 0.25], ["Be", "4c", 0, 0.5387, 0.25], ["Sc", "4a", 0, 0, 0], ["Se", "4c", 0, 0.9521, 0.25], ["Se", "8f", 0, 0.3885, 0.565]], "relaxed_in": "r²SCAN+rVV10", "starting_structure": "a calculated one, made by putting other elements into a structure from the Materials Project or the Crystallography Open Database and relaxing it with the learned potential PET-OMat"}, "values": {"filled_shells": {"Cs 5p": {"electrons_per_atom": 6.0, "centre_eV": -8.28, "lower_mark_eV": -8.8, "upper_mark_eV": -7.9}, "Sc 3d": {"electrons_per_atom": 1.6, "centre_eV": null, "lower_mark_eV": null, "upper_mark_eV": -1.3}, "Se 4p": {"electrons_per_atom": 4.7, "centre_eV": -2.2, "lower_mark_eV": -4.0, "upper_mark_eV": -0.8}}, "shares_within_0.3_eV_of_the_valence_band_top_percent": {"Se 4p": 95, "Sc 3d": 3, "the rest": 2}, "shares_within_0.3_eV_of_the_conduction_band_bottom_percent": {"Sc 3d": 84, "Se 4p": 6, "the rest": 10}, "shares_of_the_highest_filled_state_percent": {"Se 4p": 99, "the rest": 1}, "shares_of_the_lowest_empty_state_percent": {"Sc 3d": 78, "Se 4p": 5, "the rest": 17}}, "ground_state": {"method": "r²SCAN+rVV10", "program": "our DFT code", "energy_above_hull_meV_per_atom": 0, "magnetic_order": "none"}, "notes_on_the_results": {"notes": ["Part of Sc 3d lies far down, among the s bands, which pull its lower mark down to −8.5 eV, and can pull its centre too, which comes out at −2.47 eV, so neither is given as a value.", "The highest energy at which Cs 5p holds most of the states is −7.70 eV, and the next band begins 2.50 eV above that."]}, "run_times": {"this_property": ["Our DFT code, r²SCAN+rVV10 single point with density of states (12 atoms, 147 k-points, 1,350-point k-mesh for the density of states): 46 s on 16 vCPUs (Intel Xeon)."]}}